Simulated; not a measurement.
{"material": "PbTiO₃/K₀.₅Ag₀.₅NbO₃ on SrTiO₃(001)", "family": "junctions of perovskite oxides", "design": {"substrate": "SrTiO3", "face": "001", "first": "PbTiO3", "second": "K0.5Ag0.5NbO3"}, "junction": "PbTiO₃/K₀.₅Ag₀.₅NbO₃ on SrTiO₃(001)", "structure": "perovskite", "substrate": "SrTiO₃", "face": "(001)", "method": {"program": "dft", "version": "0.2.0 for most permittivities and relaxations of superlattices", "settings": "PAW at 520 eV. Each layer is relaxed in r²SCAN as a strained bulk crystal. Its band edges are those of a dielectric-dependent hybrid, which is PBE0 with its share of exact exchange set once to the inverse of the layer's electronic permittivity in r²SCAN. r²SCAN adds the shifts from a finer k-mesh and from spin–orbit coupling. The potentials at the atoms of an r²SCAN superlattice line up the two layers, whose middles are held while the interfaces relax, and the barriers are the mean of its two interfaces'."}, "check_against_measurements": {"summary": "The barrier for holes was compared with five measured junctions (Schafranek et al., 2011; Treske et al., 2015; Baniecki et al., 2017; Kim et al., 2019; Hoffmann et al., 2026), which are too few for a verdict. Two of the five are photoemission values that their authors think 0.3 and 0.4 eV too small, and two more junctions were left out since laboratories disagree. Its mean error was 0.58 eV in a value, more than the measured values' mean size of 0.34 eV, and 0.43 eV in a change between two junctions, which beats predicting no change (0.73 eV) only through one of the five. Two barriers calculated as 1.1 eV were measured as 0.16 and 0.30 eV, and one calculated as −0.54 eV as 0.15 eV. HSE06, which hadn't been chosen beforehand, did better on the same five, with 0.37 eV in a value and 0.16 eV in a change. The barrier for electrons did worse than predicting no change, with a mean error of 1.2 eV on six junctions, whose values were derived from valence offsets and gaps, or from tunnelling fits that their authors call underestimates (Kim et al., 2017 and 2019; Cho et al., 2021). Alloys and the gaps are unchecked.", "properties": {"barrier for holes": {"bar": "missed, with too few cases, an error in a change of 0.43 eV, against a bar of 0.35 and 0.73 for predicting no change, and an error in a value of 0.58 eV, against a bar of 0.17", "least_change_taken_as_resolved": "0.75 eV"}}, "failed": {"barrier for electrons": "an error in a change of 0.83 eV, against a bar of 0.13 and 0.27 for predicting no change"}}, "warnings": "An alloy is one small ordered cell, the interfaces are undoped, and the atoms don't vibrate. Whether a layer could be grown, or would relax its strain, separate or take another structure, is untested. Each bulk layer keeps a centre of inversion, so a ferroelectric is calculated unpolarised. The superlattice's free planes can polarise. In five junctions with a titanate, barring their moves in the plane changed the r²SCAN line-up by up to 0.05 eV. Relaxed in the DFT code's r²SCAN, eleven alloys' lattice constants lay from 0.1% below to 0.8% above the interpolated ones, so an alloy's strains can be out by that much. Two B cations in equal amounts are in rock-salt order, whose gap may be far from a random alloy's. The layers share an AO plane at one interface and a BO₂ plane at the other, and the barriers are the mean of the two. Those planes leave no charge even where the cations' valences differ, so any electron gas is left out.", "definitions": "The barrier for electrons is the second layer's conduction edge less the first's, and that for holes is the first's valence edge less the second's. Of the four methods, the last is the result, and the only one that the check against measurements speaks of. The substrate only sets the lattice in the plane. Strain is positive under tension, against a lattice that in an alloy is interpolated linearly between calculated ones.", "barriers_from_the_first_layer_into_the_second_eV": {"r²SCAN": {"electrons": -0.464, "holes": 0.344}, "HSE06": {"electrons": -0.696, "holes": 0.758}, "dielectric-dependent hybrid": {"electrons": -0.524, "holes": 0.714}, "that hybrid with spin–orbit coupling": {"electrons": -0.487, "holes": 0.665}}, "calculated_alignment": "staggered (type II)", "layers": [{"material": "PbTiO₃", "is_an_ordered_model_of_an_alloy": false, "strains_along_the_cell_vectors_in_the_plane_percent": [-0.72, -0.72], "principal_strains_in_the_plane_percent": [-0.72, -0.72], "strain_along_the_growth_percent": 0.75, "mean_bonds_A": {"Ti–O": 1.966}, "mean_B_O_B_angles_degrees": {"in the plane": 171.3, "across the plane": 179.8}, "electronic_permittivity_r2scan": 7.59, "share_of_exact_exchange": 0.132, "orbitals_of_the_edges_r2scan": {"valence": {"O 2p": 0.729, "Pb 6s": 0.269}, "conduction": {"Ti 3d": 0.999}}, "gap_eV": {"r²SCAN": 1.809, "HSE06": 2.621, "dielectric-dependent hybrid": 2.442, "that hybrid with spin–orbit coupling": 2.41}, "structure_before_relaxing_A": {"symbols": ["O", "O", "O", "O", "O", "O", "O", "O", "O", "O", "O", "O", "Ti", "Ti", "Ti", "Ti", "Pb", "Pb", "Pb", "Pb"], "cell": [[5.524, 0.0, 0.0], [0.0, 5.524, 0.0], [0.0, 0.0, 7.903139]], "positions": [[1.2429, 1.5191, -0.197571], [4.0049, 1.2429, 0.197571], [1.5191, 4.2811, -0.197571], [4.2811, 4.0049, 0.197571], [0.276211, 0.0, 1.975785], [2.485789, 2.762, 1.975785], [1.5191, 1.2429, 4.14914], [4.2811, 1.5191, 3.753999], [1.2429, 4.0049, 4.14914], [4.0049, 4.2811, 3.753999], [-0.276211, 0.0, 5.927354], [3.038211, 2.762, 5.927354], [0.0, 0.0, 0.0], [2.762, 2.762, 0.0], [0.0, 0.0, 3.951569], [2.762, 2.762, 3.951569], [2.762, 0.0, 1.975785], [0.0, 2.762, 1.975785], [2.762, 0.0, 5.927354], [0.0, 2.762, 5.927354]]}, "structure_after_relaxing_A": {"symbols": ["O", "O", "O", "O", "O", "O", "O", "O", "O", "O", "O", "O", "Ti", "Ti", "Ti", "Ti", "Pb", "Pb", "Pb", "Pb"], "cell": [[5.524, 0.0, 0.0], [0.0, 5.524, 0.0], [0.0, -0.000672, 7.927784]], "positions": [[1.275947, 1.485381, 7.925175], [4.037947, 1.275946, 0.002609], [1.486053, 4.247381, 7.925175], [4.248053, 4.037946, 0.002609], [0.004009, -0.000168, 1.981946], [2.757991, 2.761832, 1.981946], [1.486053, 1.27561, 3.966501], [4.248053, 1.485717, 3.961283], [1.275947, 4.03761, 3.966501], [4.037947, 4.247717, 3.961283], [5.519991, -0.000504, 5.945838], [2.766009, 2.761496, 5.945838], [-0.0, -0.0, -0.0], [2.762, 2.762, -0.0], [0.0, -0.000336, 3.963892], [2.762, 2.761664, 3.963892], [2.761705, -0.000168, 1.981946], [0.000295, 2.761832, 1.981946], [2.762295, -0.000504, 5.945838], [-0.000295, 2.761496, 5.945838]]}}, {"material": "K₀.₅Ag₀.₅NbO₃", "is_an_ordered_model_of_an_alloy": true, "strains_along_the_cell_vectors_in_the_plane_percent": [-1.41, -1.41], "principal_strains_in_the_plane_percent": [-1.41, -1.41], "strain_along_the_growth_percent": 0.94, "mean_bonds_A": {"Nb–O": 1.982}, "mean_B_O_B_angles_degrees": {"in the plane": 165.8, "across the plane": 168.6}, "electronic_permittivity_r2scan": 6.3, "share_of_exact_exchange": 0.159, "orbitals_of_the_edges_r2scan": {"valence": {"O 2p": 0.47, "Ag 4d": 0.529}, "conduction": {"Nb 4d": 1.0}}, "gap_eV": {"r²SCAN": 1.689, "HSE06": 2.682, "dielectric-dependent hybrid": 2.632, "that hybrid with spin–orbit coupling": 2.588}, "structure_before_relaxing_A": {"symbols": ["O", "O", "O", "O", "O", "O", "O", "O", "O", "O", "O", "O", "Nb", "Nb", "Nb", "Nb", "K", "Ag", "K", "Ag"], "cell": [[5.524, 0.0, 0.0], [0.0, 5.524, 0.0], [0.0, 0.0, 7.991801]], "positions": [[1.2429, 1.5191, -0.199791], [4.0049, 1.2429, 0.199791], [1.5191, 4.2811, -0.199791], [4.2811, 4.0049, 0.199791], [0.276206, 0.0, 1.99795], [2.485794, 2.762, 1.99795], [1.2429, 1.5191, 4.195691], [4.0049, 1.2429, 3.796109], [1.5191, 4.2811, 4.195691], [4.2811, 4.0049, 3.796109], [-0.276206, 0.0, 5.99385], [3.038206, 2.762, 5.99385], [0.0, 0.0, 0.0], [2.762, 2.762, 0.0], [0.0, 0.0, 3.9959], [2.762, 2.762, 3.9959], [2.762, 0.0, 1.99795], [0.0, 2.762, 1.99795], [2.762, 0.0, 5.99385], [0.0, 2.762, 5.99385]]}, "structure_after_relaxing_A": {"symbols": ["O", "O", "O", "O", "O", "O", "O", "O", "O", "O", "O", "O", "Nb", "Nb", "Nb", "Nb", "K", "Ag", "K", "Ag"], "cell": [[5.524, 0.0, 0.0], [0.0, 5.524, 0.0], [0.0, 0.0, 7.998595]], "positions": [[1.240899, 1.521101, 7.789851], [4.001906, 1.239904, -8e-06], [1.522094, 4.284096, 7.998603], [4.283101, 4.002899, 0.208744], [0.102548, 0.170794, 1.999649], [2.591275, 2.6594, 1.999649], [1.240899, 1.521101, 4.208041], [4.001906, 1.239904, 3.999306], [1.522094, 4.284096, 3.999289], [4.283101, 4.002899, 3.790554], [5.421452, -0.170794, 5.998946], [2.932725, 2.8646, 5.998946], [-0.0, -0.0, 0.0], [2.762, 2.762, 0.0], [-0.0, -0.0, 3.999297], [2.762, 2.762, 3.999297], [2.789783, -0.027762, 1.999649], [0.019536, 2.742438, 1.999649], [2.734217, 0.027762, 5.998946], [-0.019536, 2.781562, 5.998946]]}}], "superlattice": {"thicknesses_A": {"K₀.₅Ag₀.₅NbO₃": 22.0, "PbTiO₃": 25.8}, "atoms_held": [1, 3, 6, 8, 11, 14, 17, 20, 23, 26, 29, 31, 34, 36, 39, 42, 45, 48, 51, 53, 56, 59, 63, 66, 70, 73, 76, 79, 82, 85, 89, 92, 95, 98, 102, 105, 108, 111, 115, 118], "structure_before_relaxing_A": {"symbols": ["O", "O", "O", "O", "O", "O", "O", "O", "O", "O", "O", "O", "O", "O", "O", "O", "O", "O", "O", "O", "O", "O", "O", "O", "O", "O", "O", "O", "O", "O", "O", "O", "O", "Nb", "Nb", "Nb", "Nb", "Nb", "Nb", "Nb", "Nb", "Nb", "Nb", "Nb", "K", "K", "K", "Ag", "Ag", "Ag", "K", "K", "Ag", "Ag", "Ag", "O", "O", "O", "O", "O", "O", "O", "O", "O", "O", "O", "O", "O", "O", "O", "O", "O", "O", "O", "O", "O", "O", "O", "O", "O", "O", "O", "O", "O", "O", "O", "O", "O", "O", "O", "O", "O", "O", "O", "Ti", "Ti", "Ti", "Ti", "Ti", "Ti", "Ti", "Ti", "Ti", "Ti", "Ti", "Ti", "Ti", "Pb", "Pb", "Pb", "Pb", "Pb", "Pb", "Pb", "Pb", "Pb", "Pb", "Pb", "Pb", "Pb"], "cell": [[5.524, 0.0, 0.0], [0.0, 5.524, 0.0], [0.0, -0.002184, 47.761434]], "positions": [[1.240899, 1.518917, 47.55269], [1.240899, 1.521101, 7.789851], [1.240899, 1.521101, 15.788446], [4.001906, 1.239904, 7.998587], [4.001906, 1.239904, 15.997182], [1.522094, 4.284096, 8e-06], [1.522094, 4.284096, 7.998603], [1.522094, 4.284096, 15.997198], [4.283101, 4.002899, 8.207339], [4.283101, 4.002899, 16.205934], [0.102548, 0.170794, 1.999649], [0.102548, 0.170794, 9.998244], [0.102548, 0.170794, 17.996839], [2.591275, 2.6594, 1.999649], [2.591275, 2.6594, 9.998244], [2.591275, 2.6594, 17.996839], [1.240899, 1.521101, 4.208041], [1.240899, 1.521101, 12.206636], [1.240899, 1.521101, 20.205231], [4.001906, 1.239904, 3.999306], [4.001906, 1.239904, 11.997901], [4.001906, 1.239904, 19.996496], [1.522094, 4.284096, 3.999289], [1.522094, 4.284096, 11.997884], [1.522094, 4.284096, 19.996479], [4.283101, 4.002899, 3.790554], [4.283101, 4.002899, 11.789149], [4.283101, 4.002899, 19.787744], [5.421452, 5.353206, 5.998946], [5.421452, 5.353206, 13.997541], [2.932725, 2.8646, 5.998946], [2.932725, 2.8646, 13.997541], [2.932725, 2.8646, 21.996136], [-0.0, 0.0, 0.0], [-0.0, 0.0, 7.998595], [-0.0, 0.0, 15.99719], [2.762, 2.762, 7.998595], [2.762, 2.762, 15.99719], [-0.0, 0.0, 3.999297], [-0.0, 0.0, 11.997892], [-0.0, 0.0, 19.996487], [2.762, 2.762, 3.999297], [2.762, 2.762, 11.997892], [2.762, 2.762, 19.996487], [2.789783, 5.496238, 1.999649], [2.789783, 5.496238, 9.998244], [2.789783, 5.496238, 17.996839], [0.019536, 2.742438, 1.999649], [0.019536, 2.742438, 9.998244], [0.019536, 2.742438, 17.996839], [2.734217, 0.027762, 5.998946], [2.734217, 0.027762, 13.997541], [5.504464, 2.781562, 5.998946], [5.504464, 2.781562, 13.997541], [5.504464, 2.781562, 21.996136], [1.275947, 1.485885, 23.975473], [1.275947, 1.485213, 31.903257], [1.275947, 1.484541, 39.831041], [4.037947, 1.275778, 23.980691], [4.037947, 1.275106, 31.908475], [4.037947, 1.274434, 39.836259], [4.037947, 1.275946, 0.002609], [1.486053, 4.247885, 23.975473], [1.486053, 4.247213, 31.903257], [1.486053, 4.246541, 39.831041], [4.248053, 4.037778, 23.980691], [4.248053, 4.037106, 31.908475], [4.248053, 4.036434, 39.836259], [4.248053, 4.037946, 0.002609], [0.004009, -0.000336, 25.960028], [0.004009, -0.001008, 33.887812], [0.004009, -0.00168, 41.815596], [2.757991, 2.761664, 25.960028], [2.757991, 2.760992, 33.887812], [2.757991, 2.76032, 41.815596], [1.486053, 1.275442, 27.944583], [1.486053, 1.27477, 35.872367], [1.486053, 1.274098, 43.800151], [4.248053, 1.485549, 27.939365], [4.248053, 1.484877, 35.867149], [4.248053, 1.484205, 43.794933], [1.275947, 4.037442, 27.944583], [1.275947, 4.03677, 35.872367], [1.275947, 4.036098, 43.800151], [4.037947, 4.247549, 27.939365], [4.037947, 4.246877, 35.867149], [4.037947, 4.246205, 43.794933], [5.519991, 0.0, 21.996136], [5.519991, -0.000672, 29.92392], [5.519991, -0.001344, 37.851704], [5.519991, -0.002016, 45.779488], [2.766009, 2.761328, 29.92392], [2.766009, 2.760656, 37.851704], [2.766009, 2.759984, 45.779488], [0.0, -0.000168, 23.978082], [0.0, -0.00084, 31.905866], [0.0, -0.001512, 39.83365], [2.762, 2.761832, 23.978082], [2.762, 2.76116, 31.905866], [2.762, 2.760488, 39.83365], [2.762, 2.762, 0.0], [0.0, -0.000504, 27.941974], [0.0, -0.001176, 35.869758], [0.0, -0.001848, 43.797542], [2.762, 2.761496, 27.941974], [2.762, 2.760824, 35.869758], [2.762, 2.760152, 43.797542], [2.761705, -0.000336, 25.960028], [2.761705, -0.001008, 33.887812], [2.761705, -0.00168, 41.815596], [0.000295, 2.761664, 25.960028], [0.000295, 2.760992, 33.887812], [0.000295, 2.76032, 41.815596], [2.762295, 0.0, 21.996136], [2.762295, -0.000672, 29.92392], [2.762295, -0.001344, 37.851704], [2.762295, -0.002016, 45.779488], [5.523705, 2.761328, 29.92392], [5.523705, 2.760656, 37.851704], [5.523705, 2.759984, 45.779488]]}, "structure_after_relaxing_A": {"symbols": ["O", "O", "O", "O", "O", "O", "O", "O", "O", "O", "O", "O", "O", "O", "O", "O", "O", "O", "O", "O", "O", "O", "O", "O", "O", "O", "O", "O", "O", "O", "O", "O", "O", "Nb", "Nb", "Nb", "Nb", "Nb", "Nb", "Nb", "Nb", "Nb", "Nb", "Nb", "K", "K", "K", "Ag", "Ag", "Ag", "K", "K", "Ag", "Ag", "Ag", "O", "O", "O", "O", "O", "O", "O", "O", "O", "O", "O", "O", "O", "O", "O", "O", "O", "O", "O", "O", "O", "O", "O", "O", "O", "O", "O", "O", "O", "O", "O", "O", "O", "O", "O", "O", "O", "O", "O", "Ti", "Ti", "Ti", "Ti", "Ti", "Ti", "Ti", "Ti", "Ti", "Ti", "Ti", "Ti", "Ti", "Pb", "Pb", "Pb", "Pb", "Pb", "Pb", "Pb", "Pb", "Pb", "Pb", "Pb", "Pb", "Pb"], "cell": [[5.524, 0.0, 0.0], [0.0, 5.524, 0.0], [0.0, -0.002184, 47.761434]], "positions": [[1.394184, 1.429088, 47.662161], [1.240899, 1.521101, 7.789851], [1.203271, 1.55147, 15.770138], [4.001906, 1.239904, 7.998587], [3.96281, 1.220635, 16.000375], [1.473244, 4.21448, -0.056133], [1.522094, 4.284096, 7.998603], [1.497761, 4.285062, 15.997979], [4.283101, 4.002899, 8.207339], [4.260234, 4.015714, 16.202896], [0.082134, 0.112997, 2.019871], [0.102548, 0.170794, 9.998244], [0.106396, 0.196126, 17.994498], [2.640365, 2.696129, 2.009793], [2.591275, 2.6594, 9.998244], [2.568009, 2.666087, 17.993612], [1.243205, 1.505688, 4.186793], [1.240899, 1.521101, 12.206636], [1.168757, 1.605656, 20.195798], [3.975594, 1.183945, 3.997794], [4.001906, 1.239904, 11.997901], [3.944393, 1.203602, 20.01071], [1.546396, 4.279801, 4.00987], [1.522094, 4.284096, 11.997884], [1.617602, 4.392195, 20.027214], [4.344993, 3.943056, 3.814825], [4.283101, 4.002899, 11.789149], [4.335101, 3.969278, 19.76514], [5.421116, 5.342813, 6.003758], [5.421452, 5.353206, 13.997541], [2.935525, 2.856161, 6.00441], [2.932725, 2.8646, 13.997541], [2.907517, 2.921889, 21.96722], [-0.041155, -0.055272, 0.087509], [0.0, -0.0, 7.998595], [0.079832, 0.010431, 15.991301], [2.762, 2.762, 7.998595], [2.84503, 2.745913, 16.004446], [-0.02429, 0.080053, 4.048075], [0.0, -0.0, 11.997892], [0.010383, -0.104647, 19.987475], [2.772612, 2.848498, 3.978027], [2.762, 2.762, 11.997892], [2.729734, 2.658277, 20.004205], [2.764422, 5.516034, 1.965872], [2.789783, 5.496238, 9.998244], [2.81815, 5.464423, 17.981591], [0.014349, 2.750207, 1.954812], [0.019536, 2.742438, 9.998244], [0.022435, 2.72474, 17.986832], [2.725073, 0.0447, 6.011731], [2.734217, 0.027762, 13.997541], [5.516478, 2.790674, 6.004355], [5.504464, 2.781562, 13.997541], [5.486037, 2.69538, 22.127861], [1.338854, 1.466085, 23.872894], [1.275947, 1.485213, 31.903257], [1.359012, 1.456424, 39.804033], [4.120025, 1.40869, 23.989948], [4.037947, 1.275106, 31.908475], [4.149511, 1.380836, 39.841413], [4.152863, 1.403701, -0.030216], [1.42163, 4.238574, 23.968271], [1.486053, 4.247213, 31.903257], [1.486456, 4.245805, 39.825434], [4.11558, 4.212792, 24.07642], [4.248053, 4.037106, 31.908475], [4.227608, 4.118465, 39.824768], [4.197284, 4.103727, 0.09355], [0.048835, 0.112025, 25.951128], [0.004009, -0.001008, 33.887812], [0.081484, 0.065056, 41.811839], [2.698839, 2.815091, 25.947332], [2.757991, 2.760992, 33.887812], [2.81011, 2.820445, 41.80738], [1.358469, 1.446797, 27.975057], [1.486053, 1.27477, 35.872367], [1.409416, 1.416134, 43.830757], [4.166584, 1.457094, 27.928391], [4.248053, 1.484877, 35.867149], [4.212287, 1.4482, 43.784849], [1.392194, 4.204259, 27.952212], [1.275947, 4.03677, 35.872367], [1.453204, 4.218957, 43.797219], [4.112672, 4.218847, 27.902893], [4.037947, 4.246877, 35.867149], [4.180109, 4.175497, 43.756371], [5.412716, -0.119136, 21.961403], [5.507704, 0.054009, 29.922526], [5.519991, -0.001344, 37.851704], [5.536252, 0.02385, 45.775735], [2.773723, 2.82873, 29.922917], [2.766009, 2.760656, 37.851704], [2.866177, 2.860941, 45.764357], [-0.002173, -0.106724, 23.969559], [0.0, -0.00084, 31.905866], [-0.053486, -0.050315, 39.820603], [2.763773, 2.65, 23.973366], [2.762, 2.76116, 31.905866], [2.700801, 2.709785, 39.838881], [2.691864, 2.693928, 0.0861], [0.005172, -0.10402, 27.937573], [0.0, -0.001176, 35.869758], [-0.067811, -0.071576, 43.774926], [2.761499, 2.651557, 27.942017], [2.762, 2.760824, 35.869758], [2.693797, 2.690317, 43.827637], [2.770532, -0.212928, 25.970205], [2.761705, -0.001008, 33.887812], [2.616162, -0.155447, 41.806798], [0.017152, 2.555766, 25.93285], [0.000295, 2.760992, 33.887812], [-0.162498, 2.618866, 41.805769], [2.774441, -0.128719, 22.159639], [2.765379, -0.142815, 29.930704], [2.762295, -0.001344, 37.851704], [2.626642, -0.157897, 45.74193], [5.52798, 2.618855, 29.919803], [5.523705, 2.760656, 37.851704], [5.367743, 2.61364, 45.75962]]}}, "run_times": ["r²SCAN relaxation of a strained layer in the DFT code, 4 runs (20 atoms): 23 to 89 s each on 16 vCPUs (AMD EPYC).", "r²SCAN bands and permittivity of a strained layer in the DFT code, 2 runs (20 atoms): 45 to 157 s each on 16 vCPUs (AMD EPYC, Intel Xeon).", "r²SCAN, HSE06, dielectric-dependent hybrid and spin–orbit levels of a strained layer in the DFT code, 2 runs (20 atoms): 90 to 142 s each on 16 vCPUs (AMD EPYC).", "r²SCAN relaxation of the superlattice (120 atoms): 534 s on 16 vCPUs (AMD EPYC)."]}